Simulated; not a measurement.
{"formula": "NaCo2FeF8", "space_group": "Cmmm", "property": "band gap", "method": {"name": "HSE06, without phonons or spin–orbit coupling", "program": "dft", "known_error": "In our tests on 44 magnetic insulators of 3d metals, HSE06 missed the measured gap, mostly an edge of absorption, by 0.7 eV on average, and was usually too wide."}, "notes": ["Whether the gap is direct is judged in the zone of the magnetic cell, which is twice as large as the crystal's primitive cell and folds its bands.", "Excitations within a partly filled d shell can absorb light far below this gap.", "The remaining notes are on the crystal's structure and ground state.", "r²SCAN+U can choose the wrong magnetic order, or give one to a crystal that really has none."], "structure": {"cell": {"a": 6.708, "b": 6.75, "c": 6.403}, "sites": [["Na", "2a", 0, 0, 0], ["Co", "4l", 0, 0.5, 0.2482], ["Fe", "2d", 0, 0, 0.5], ["F", "4i", 0, 0.3176, 0], ["F", "4j", 0, 0.2962, 0.5], ["F", "8o", 0.1987, 0, 0.2825]], "relaxed_in": "r²SCAN+U (U = 2.3 eV on Co and 2.5 eV on Fe)", "starting_structure": "a calculated one from the Alexandria database"}, "values": {"band_gap_eV": 2.88, "gap_type": "indirect, but nearly direct", "least_direct_gap_eV": 2.9, "sizes_of_the_largest_moments_within_atomic_spheres_μB": {"Fe": 4.11, "Co": 2.63}}, "ground_state": {"method": "r²SCAN+U", "program": "dft", "energy_above_hull_meV_per_atom": 18, "band_gap_eV": 2.01, "magnetic_order": "antiferromagnetic"}, "run_times": {"this_property": ["HSE06 single point with band energies (24 atoms, 30 k-points, bands at 7 k-points, spin-polarised): 91 s on 16 vCPUs (Intel Xeon)."]}}